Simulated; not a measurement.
{"formula": "Sr3TiV2O9", "space_group": "C2", "property": "phonon spectrum", "method": {"name": "harmonic phonons by finite displacements in r²SCAN+U", "program": "The DFT code for the forces and phonopy 4.13 for the interpolation, with our own scripts for the force constants and sums", "known_error": "In our tests of r²SCAN on magnetic insulators, mostly with a U, the highest optical frequency at Γ, without any longitudinal shift, was typically 1% from the measured one and at worst 35% (17 crystals), and the entropy, which lacks the spins' part, up to 22% too low (4)."}, "notes": ["The force constants are from frozen waves at 6 distinct wavevectors, on a superlattice that is at least 10 Å across.", "The LO–TO splitting is from Born charges and ε∞ found by perturbation theory with PBEsol+U, on the crystal as relaxed in PBEsol+U, with a U of 2.4 eV on V, so the longitudinal modes and the highest frequency are less sure than the rest.", "The sums over the modes are given whether or not the crystal survives to each temperature, and leave out anharmonicity, thermal expansion and the spins' part.", "An instability between the calculated wavevectors could be missed, as could a weak one to a uniform strain.", "The Debye temperature is that of a Debye spectrum with the same mean frequency, and can lie far from the usual one, which rests on the sound waves.", "The dispersion's lines are in the reciprocal axes of the conventional cell, and run from Γ up to the wave that doubles the primitive cell. A point with * is interpolated, which is least sure for the lowest branches, and can make a real mode imaginary. At ζ = 0 the longitudinal modes have their shift for that direction.", "Wavevectors q are in the reciprocal axes of the conventional cell.", "The remaining notes are on the crystal's structure and ground state.", "r²SCAN+U can choose the wrong magnetic order, or give one to a crystal that really has none.", "A U can give moments to a compound with one d electron that really has none, as it does the metal SrVO₃, and VO₂, whose ions really pair.", "With a U, an order of the d orbitals can distort a crystal far more than it really does."], "caution": "Some of these results are doubtful; see the notes after them.", "values": {"has_imaginary_modes": false, "highest_frequency_cm-1": 825, "optical_frequencies_at_gamma_cm-1": [114, 118, 124, 126, 127, 129, 131, 145, 148, 153, 154, 159, 160, 165, 168, 196, 206, 256, 281, 286, 299, 341, 352, 358, 360, 375, 380, 408, 423, 427, 430, 465, 471, 529, 531, 539, 553, 553, 566, 573, 774, 819], "frequencies_at_zone_boundary_cm-1": {"q = (0, 0, 1/2)": [31, 56, 58, 86, 87, 92, 94, 124, 126, 142, 143, 144, 175, 177, 183, 185, 214, 218, 234, 241, 266, 278, 307, 318, 332, 333, 345, 358, 399, 417, 417, 436, 438, 448, 474, 479, 530, 538, 545, 549, 562, 567, 742, 768, 823], "q = (1, 0, 0)": [70, 103, 103, 108, 110, 117, 120, 122, 123, 124, 171, 183, 187, 208, 210, 227, 241, 250, 253, 261, 268, 283, 294, 313, 325, 342, 344, 360, 365, 370, 371, 455, 456, 470, 471, 499, 499, 535, 541, 558, 560, 568, 742, 765, 803], "q = (1/2, 1/2, 0)": [92, 103, 106, 110, 111, 116, 119, 120, 122, 127, 165, 184, 191, 201, 212, 225, 234, 241, 254, 265, 280, 289, 318, 319, 333, 342, 348, 356, 369, 373, 383, 451, 456, 461, 464, 491, 521, 529, 537, 551, 565, 573, 755, 761, 796], "q = (1/2, 1/2, 1/2)": [108, 111, 112, 112, 116, 118, 123, 128, 141, 159, 168, 176, 177, 196, 205, 211, 224, 248, 262, 268, 280, 283, 310, 312, 325, 331, 344, 348, 354, 394, 407, 410, 431, 471, 475, 488, 515, 530, 540, 550, 566, 584, 741, 762, 795], "q = (1, 0, 1/2)": [110, 110, 113, 115, 118, 119, 122, 127, 151, 155, 158, 165, 175, 180, 182, 211, 213, 227, 234, 265, 268, 280, 307, 307, 318, 340, 345, 351, 354, 403, 410, 418, 419, 466, 475, 502, 520, 534, 541, 548, 564, 566, 708, 774, 810]}, "dispersion_cm-1": {"(ζ, 0, 0)": {"ζ = 0": [0, 0, 0, 114, 120, 124, 126, 129, 131, 145, 148, 151, 154, 154, 159, 165, 167, 176, 206, 209, 281, 285, 299, 341, 351, 358, 360, 375, 379, 408, 422, 427, 429, 463, 466, 471, 530, 531, 545, 553, 566, 569, 699, 776, 819], "ζ = 1/2*": [67, 71, 102, 110, 115, 119, 121, 127, 128, 128, 162, 170, 175, 182, 185, 186, 206, 220, 232, 257, 268, 282, 296, 312, 316, 327, 354, 358, 376, 404, 414, 439, 446, 469, 475, 489, 509, 532, 544, 555, 563, 570, 719, 771, 812], "ζ = 1": [70, 103, 103, 108, 110, 117, 120, 122, 123, 124, 171, 183, 187, 208, 210, 227, 241, 250, 253, 261, 268, 283, 294, 313, 325, 342, 344, 360, 365, 370, 371, 455, 456, 470, 471, 499, 499, 535, 541, 558, 560, 568, 742, 765, 803]}, "(0, ζ, 0)": {"ζ = 0": [0, 0, 0, 118, 120, 124, 126, 127, 130, 131, 148, 153, 154, 159, 160, 165, 168, 170, 196, 256, 272, 286, 297, 339, 352, 358, 360, 373, 380, 407, 423, 427, 430, 454, 465, 471, 529, 531, 539, 553, 556, 573, 721, 774, 819], "ζ = 1/2*": [94, 102, 109, 112, 116, 118, 123, 125, 132, 154, 155, 174, 185, 195, 195, 235, 242, 250, 254, 262, 262, 295, 310, 317, 321, 337, 348, 360, 364, 410, 411, 423, 433, 465, 471, 493, 517, 527, 535, 558, 561, 571, 758, 760, 798], "ζ = 1": [70, 103, 103, 108, 110, 117, 120, 122, 123, 124, 171, 183, 187, 208, 210, 227, 241, 250, 253, 261, 268, 283, 294, 313, 325, 342, 344, 360, 365, 370, 371, 455, 456, 470, 471, 499, 499, 535, 541, 558, 560, 568, 742, 765, 803]}, "(0, 0, ζ)": {"ζ = 0": [0, 0, 0, 114, 119, 124, 126, 129, 131, 135, 145, 150, 154, 159, 159, 165, 166, 172, 206, 240, 280, 281, 299, 341, 352, 357, 358, 375, 376, 408, 423, 427, 430, 460, 466, 471, 531, 533, 545, 553, 558, 566, 707, 778, 819], "ζ = 1/4*": [51, 54, 88, 92, 95, 100, 111, 114, 120, 136, 139, 140, 157, 164, 172, 182, 187, 199, 223, 266, 274, 289, 292, 311, 324, 336, 378, 383, 392, 402, 410, 435, 439, 452, 467, 478, 530, 536, 545, 550, 561, 567, 722, 775, 821], "ζ = 1/2": [31, 56, 58, 86, 87, 92, 94, 124, 126, 142, 143, 144, 175, 177, 183, 185, 214, 218, 234, 241, 266, 278, 307, 318, 332, 333, 345, 358, 399, 417, 417, 436, 438, 448, 474, 479, 530, 538, 545, 549, 562, 567, 742, 768, 823]}}, "density_of_states": {"bin_width_cm-1": 50, "percent_of_modes": [0, 3, 19, 11, 8, 9, 10, 8, 6, 7, 8, 6, 0, 0, 2, 3, 2]}, "mean_frequency_cm-1": 329, "mean_frequency_by_element_cm-1": {"Sr": 129, "Ti": 316, "V": 313, "O": 400}, "debye_temperature_of_the_mean_frequency_K": 631, "widest_gap_cm-1": 93, "branch_groups": [{"branches": 42, "range_cm-1": [0, 584], "kinetic_energy_percent": {"O": 58, "Sr": 21, "V": 14}}, {"branches": 3, "range_cm-1": [677, 825], "kinetic_energy_percent": {"O": 94}}], "zero_point_energy_meV_per_atom": 61.2, "vibrational_free_energy_meV_per_atom": {"50 K": 61, "100 K": 59, "200 K": 50, "298 K": 32, "600 K": -59, "1000 K": -236}, "vibrational_entropy_J_per_K_mol_atoms": {"50 K": 1.1, "100 K": 5.1, "200 K": 13.6, "298 K": 20.9, "600 K": 36.1, "1000 K": 48.4}, "isochoric_heat_capacity_J_per_K_mol_atoms": {"50 K": 3.1, "100 K": 8.7, "200 K": 16.1, "298 K": 19.8, "600 K": 23.4, "1000 K": 24.3}, "isochoric_specific_heat_at_298_K_J_per_g_K": 0.533, "mean_on_site_force_constant_N_per_m": {"Sr": 102, "Ti": 336, "V": 349, "O": 183}, "rms_displacement_along_one_axis_at_298_K_Å": {"Sr": 0.079, "Ti": 0.059, "V": 0.057, "O": 0.086}, "rms_displacement_along_one_axis_at_0_K_Å": {"Sr": 0.04, "Ti": 0.037, "V": 0.036, "O": 0.059}, "rms_displacement_by_axis_at_298_K_Å": {"Sr": {"a": 0.079, "b": 0.079, "c": 0.079}, "Ti": {"a": 0.059, "b": 0.058, "c": 0.059}, "V": {"a": 0.058, "b": 0.057, "c": 0.057}, "O": {"a": 0.085, "b": 0.087, "c": 0.085}}}, "structure": {"cell": {"a": 9.55, "b": 5.457, "c": 6.714, "beta": 90.93}, "sites": [["Sr", "2a", 0, 0, 0], ["Sr", "4c", 0.1663, 0.5008, 0.3333], ["Ti", "2b", 0, 0.9963, 0.5], ["V", "4c", 0.1662, 0.5019, 0.8354], ["O", "2a", 0, 0.4944, 0], ["O", "4c", 0.0849, 0.7584, 0.6698], ["O", "4c", 0.088, 0.2653, 0.6681], ["O", "4c", 0.1639, 0.0075, 0.3325], ["O", "4c", 0.2491, 0.7303, 0.0007]], "relaxed_in": "r²SCAN+U (U = 1.4 eV on Ti and 1 eV on V)", "starting_structure": "a calculated one from the Alexandria database"}, "ground_state": {"method": "r²SCAN+U", "program": "dft", "energy_above_hull_meV_per_atom": 1, "magnetic_order": "antiferromagnetic"}, "notes_on_the_results": {"notes": ["The optical frequencies at Γ are without the shift of the longitudinal modes, which takes none above the highest.", "The zone's boundary is listed only where a wave doubles the cell. The softest mode there has 95% of its kinetic energy on O. O moves furthest.", "The forces are those of its calculated antiferromagnetic order at 0 K.", "Its d or f orbitals are ordered, and how its modes split depends on which of their states the search found.", "The remaining notes are on the crystal's structure and ground state.", "The crystal's relaxation began in space group P-3m1 with 15 atoms in the primitive cell, and didn't keep that symmetry."]}, "run_times": {"this_property": ["r²SCAN+U single point, 215 runs (spin-polarised): from 66 s (30 atoms, 144 k-points) to 5.9 min (60 atoms, 72 k-points) on 16 vCPUs (AMD EPYC), summing to 11 h.", "PBEsol+U single point, 2 runs (30 atoms, 32 k-points, spin-polarised): 48 s each on 4 vCPUs (AMD EPYC).", "PBEsol+U single point (30 atoms, 128 k-points, spin-polarised): 36 s on 16 vCPUs (AMD EPYC).", "PBEsol+U search for the lowest filling of the orbitals (30 atoms, 8 k-points, spin-polarised, light settings): 2.4 min on 4 vCPUs (AMD EPYC).", "PBEsol+U relaxation, 2 runs (30 atoms, spin-polarised): 47 s (120 k-points, 2 steps) and 74 s (60 k-points, 10 steps) on 16 vCPUs (AMD EPYC).", "PBEsol+U single point with band energies, 2 runs (30 atoms, 120 k-points, spin-polarised): 49 s (bands at 21 k-points) and 96 s (bands at 125 k-points) on 16 vCPUs (AMD EPYC).", "PBEsol+U DFPT permittivity and Born charges with their ground state (30 atoms, 120 k-points, further k-points of its own for the field's response, spin-polarised): 7.5 min on 16 vCPUs (AMD EPYC).", "phonopy, phonon spectrum and thermal properties from given force constants (15 atoms): 7 s on 4 vCPUs (AMD EPYC).", "phonopy, phonon density of states from given force constants (15 atoms): 4 s on 4 vCPUs (AMD EPYC).", "phonopy, phonon dispersion from given force constants (15 atoms): 2 s on 4 vCPUs (AMD EPYC).", "Together these used 182 vCPU-hours."]}}